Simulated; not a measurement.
{"material": "amorphous Zr₄₃Ta₃₄Hf₂₃ oxide", "nominal_atomic_percent": {"Hf": 7.26, "O": 68.45, "Ta": 10.73, "Zr": 13.56}, "how_its_cells_were_made": "The learned potential PET-MAD-S 1.6 cooled 6 melts of about 100 atoms (starting temperature 4300 to 4500 K) at 96 to 99 K/ps, with its pressure corrected to DFT's, to 45% of their starting temperature, and then to 300 K in a few ps. VASP, in r²SCAN+rVV10 without spin, then relaxed each glass's atoms and volume at 0 K. Springs kept the hot anions from pairing. So fast a quench leaves more disorder than a real glass has, and the composition may really crystallise or unmix.", "cell": "Number 2 of 6. One cell's values scatter about the glass's.", "atoms_in_the_cell": {"Hf": 7, "O": 70, "Ta": 12, "Zr": 13}, "structure": {"method": "A learned potential's quench, last relaxed in r²SCAN+rVV10 by our DFT code.", "cubic_cell_side_angstrom": 11.148, "positions_angstrom": {"Hf": [[7.97, 2.06, 8.78], [8.42, 7.58, 6.12], [2.84, 0.92, 8.0], [3.92, 5.16, 3.53], [2.28, 6.28, 0.47], [8.58, 11.06, 0.88], [5.2, 2.21, 1.36]], "O": [[9.2, 5.25, 0.11], [10.7, 6.48, 3.45], [10.88, 3.15, 0.19], [10.2, 10.24, 10.95], [0.67, 4.7, 5.64], [3.25, 6.41, 2.15], [7.28, 9.68, 1.41], [7.09, 3.52, 1.03], [10.76, 5.19, 9.31], [6.27, 1.33, 9.24], [0.41, 9.98, 4.38], [9.18, 1.66, 2.07], [8.34, 9.05, 7.35], [8.87, 0.57, 7.87], [6.96, 5.7, 10.08], [4.99, 4.16, 2.26], [6.15, 4.71, 5.75], [2.35, 4.01, 3.27], [5.2, 8.37, 3.14], [6.25, 7.86, 5.77], [7.0, 2.69, 6.9], [8.27, 4.08, 8.51], [5.21, 9.16, 10.25], [10.44, 2.49, 8.46], [6.59, 6.43, 1.76], [4.13, 2.48, 8.25], [9.42, 3.41, 5.93], [8.52, 5.62, 5.05], [2.0, 1.14, 4.13], [7.19, 6.26, 7.46], [0.06, 8.86, 9.06], [8.31, 8.43, 4.23], [3.63, 3.92, 5.32], [10.97, 10.58, 7.18], [1.53, 7.36, 7.19], [8.73, 1.9, 10.64], [4.64, 4.86, 7.85], [4.04, 5.78, 10.6], [9.97, 0.99, 5.07], [4.32, 10.99, 8.89], [9.5, 4.45, 2.4], [1.15, 1.8, 6.72], [9.53, 6.05, 7.36], [4.23, 6.52, 5.18], [10.45, 8.02, 5.67], [2.41, 10.09, 7.57], [1.9, 2.08, 9.46], [0.17, 2.88, 3.62], [7.75, 10.46, 10.1], [2.79, 8.9, 5.06], [1.29, 9.76, 1.48], [0.84, 1.13, 1.58], [6.64, 0.86, 0.78], [3.44, 10.68, 2.63], [3.72, 1.4, 6.05], [0.79, 5.24, 1.57], [5.06, 10.39, 5.07], [2.08, 10.54, 10.4], [1.75, 4.44, 8.31], [4.32, 0.44, 0.32], [3.05, 2.12, 1.41], [4.9, 3.33, 10.83], [4.43, 7.71, 7.77], [5.01, 1.68, 3.44], [2.38, 7.98, 10.4], [9.22, 7.72, 1.86], [2.03, 4.25, 10.93], [9.74, 10.35, 2.56], [0.31, 7.36, 0.48], [8.91, 7.71, 9.62]], "Ta": [[4.64, 8.54, 4.84], [5.32, 6.36, 6.84], [8.92, 3.14, 0.96], [0.48, 3.42, 9.58], [7.96, 4.45, 6.58], [2.48, 0.13, 1.08], [10.24, 6.16, 1.5], [10.44, 1.16, 6.83], [0.68, 9.16, 10.83], [5.81, 10.98, 10.33], [8.71, 5.92, 9.4], [3.89, 0.48, 4.22]], "Zr": [[3.59, 9.03, 9.08], [10.25, 8.57, 3.65], [7.18, 8.12, 2.49], [10.2, 4.6, 4.35], [9.31, 9.7, 8.88], [3.57, 4.0, 9.5], [1.12, 9.1, 6.27], [5.01, 3.08, 6.57], [1.36, 3.19, 1.69], [1.85, 2.97, 5.08], [5.79, 5.22, 0.45], [0.48, 5.78, 7.4], [11.0, 0.58, 3.37]]}}, "density": {"method": "The volume that VASP's r²SCAN+rVV10 gave after the learned potential's quench.", "known_error": "It was 4% from the measured density (root mean square) in 45 oxide glasses and dense films.", "g_per_cm3": 6.86}, "thermal_conductivity": {"method": "Calculated by the harmonic theory of Allen and Feldman, in r²SCAN+rVV10 without spin, by our plane-wave PAW DFT code. That relaxed the cell's atoms again at its volume, to 0.003 eV/Å, and found its force constants by perturbation theory, at 500 eV and Γ. They were interpolated to 4×4×4 wavevectors, with the long-ranged forces of the Born charges. A mode's diffusivity sums its couplings to the others by the heat flux, and we gave that sum's delta function a Gaussian's standard deviation of 1.1 meV, which is four spacings of the lower half of the modes. The modes have Bose–Einstein statistics, and the structure is frozen at every temperature. Anharmonicity, the long free paths of sound waves, any electrons' heat and a film's interfaces are left out.", "known_error": "It usually reads low, and it failed its check on films. For about 55 bulk oxide glasses at room temperature, it gave a median 0.8 of the measured value, and 0.65 to 1.1 for eight in ten. About a quarter of those were measured as diffusivities, which we multiplied by our own heat capacities. For 19 oxide and nitride films the median was 0.8 too, but that range was 0.5 to 1.6, and it predicted the changes between one laboratory's films no better than assuming none. In–Zn and In–Ga–Zn oxides read 0.45 to 0.75, and no oxide of Hf or Zr could be checked. Other temperatures are nearly unchecked, and the cold values can be much lower still, as Si₃N₄'s was at 100 K.", "at_300_k_w_per_m_k": 0.761, "along_x_y_and_z_at_300_k_w_per_m_k": [0.805, 0.743, 0.736], "by_temperature_w_per_m_k": {"100 K": 0.369, "150 K": 0.514, "200 K": 0.623, "250 K": 0.703, "300 K": 0.761, "400 K": 0.836, "500 K": 0.879, "600 K": 0.905}}, "dielectric_response": {"method": "Perturbation theory in r²SCAN+rVV10 by our DFT code, on a shifted 2×2×2 mesh, with the ions' part from the harmonic modes at Γ. One soft mode can dominate that part in a cell.", "known_error": "These weren't themselves checked against measurements. In 356 oxide cells both constants were a median 2% above those of a method in VASP, whose static constant erred by about 25% against measured oxides. That one was 1.6 to 1.8 times too high for five of nine films with much La or Zr, and only 0.4 to 0.6 of the four highest measured constants, those of Nb₂O₅, SrTa₂O₆, LaLuO₃ and a bismuth borate.", "electronic_dielectric_constant": 4.27, "static_dielectric_constant": 16.9, "mean_born_charges_e": {"Hf": 5.11, "O": -2.48, "Ta": 5.84, "Zr": 5.2}}, "run_times": ["r²SCAN+rVV10 relaxation, perturbation theory with a field and Allen–Feldman sums in our DFT code (102 atoms): 799 s on 16 vCPUs (AMD EPYC)."]}